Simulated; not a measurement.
{"formula": "Li6NBr2Cl", "space_group": "I4/m", "property": "refractive index and optical absorption", "method": {"name": "r²SCAN by independent particles, moved to HSE06's gap, without excitons, local fields, phonons or spin–orbit coupling", "program": "dft", "known_error": "In our tests on 54 crystals with direct gaps over 1.2 eV, it missed the refractive index measured below the gap by 3% on average, while Abbe numbers were about a quarter too high, and absorption near the edge was often only half the measured."}, "notes": ["The onsets share the error of HSE06's gap. In our tests on 150 semiconductors to which it gave 1 to 4 eV, HSE06 missed the measured gap by 0.3 eV on average, and was up to about 1 eV too narrow in ionic ones.", "The remaining notes are on the crystal's structure and ground state.", "The gap in r²SCAN is typically 20 to 30% too narrow, by our tests."], "values": {"refractive_index_at_long_wavelengths": 1.84, "electronic_permittivity": 3.4, "refractive_index_at_589_nm": 1.9, "birefringence_at_long_wavelengths": 0.002, "birefringence_at_589_nm": 0.006, "abbe_number": 20, "onset_of_direct_absorption_at_1_per_μm_eV": 3.7, "onset_above_band_gap_eV": 0.21, "onset_of_direct_absorption_at_10_per_μm_eV": 4.3, "direct_absorption_at_589_nm_per_μm": 0, "efficiency_of_an_ideal_solar_cell_0.5_μm_thick_by_direct_absorption_percent": 0.5}, "structure": {"cell": {"a": 6.167, "c": 8.728}, "sites": [["Li", "4e", 0, 0, 0.2178], ["Li", "8h", 0.1407, 0.2763, 0], ["N", "2a", 0, 0, 0], ["Br", "4d", 0, 0.5, 0.25], ["Cl", "2b", 0, 0, 0.5]], "relaxed_in": "r²SCAN", "starting_structure": "a calculated one, made by putting other elements into a structure from the Materials Project or the Crystallography Open Database and relaxing it with the learned potential PET-OMat"}, "ground_state": {"method": "r²SCAN", "program": "dft", "energy_above_hull_meV_per_atom": 27, "magnetic_order": "none"}, "notes_on_the_results": {"notes": ["Every transition is moved up by 0.61 eV, which makes the least direct gap 3.64 eV, as in HSE06. The band gap in HSE06 is 3.49 eV, and without phonons nothing is absorbed between the two.", "The transition across r²SCAN's least direct gap, at Γ, is weak: its Kane energy 2|p|²/m is 0.90 eV, as a mean over polarisations (0.00 across c and 2.7 along c). The first transition at that point whose mean Kane energy is 1 eV or more lies 0.06 eV higher.", "The polarisations' onsets lie close together: their spread, from where one reaches 1 per μm to where all do, is 0.06 eV.", "Up to 11 eV, the mean ε₂, smoothed by 0.1 eV, has peaks of 2.6 at 5.0 eV, 2.8 at 6.4 eV, 4.5 at 8.2 eV and 4.5 at 10.3 eV."]}, "run_times": {"this_property": ["HSE06 single point with band energies (10 atoms, 4×4×4 k-mesh, bands at 1 k-point): 8 s on 16 vCPUs (Intel Xeon).", "r²SCAN single point with independent-particle optics (10 atoms, 5×5×5 k-mesh, 57 bands, k·p interpolation between the k-points): 19 s on 4 vCPUs (AMD EPYC).", "r²SCAN single point with independent-particle optics (10 atoms, 5×5×5 k-mesh, 1 k-point for the optics, 18 empty bands): 5 s on 4 vCPUs (AMD EPYC).", "Together these used 3.7 vCPU-minutes."]}}